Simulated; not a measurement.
{"material": "Sc₅Sn₃ on 6H-SiC(000-1)", "family": "contacts to silicon carbide", "design": {"semiconductor": "6H-SiC", "face": "(000-1)", "contact": "Sc5Sn3"}, "name": "Sc₅Sn₃ on 6H-SiC(000-1)", "semiconductor": "6H-SiC", "semiconductor_face": "(000-1)", "contact": "Sc5Sn3", "contact_structure": "relaxed from COD 8104090", "contact_space_group": "P6_3/mcm", "spin": "none, so any magnetic order is left out", "terminating_element": null, "segregated_element": null, "method": "Periodic cells of alternating semiconductor and contact, each with two interfaces and its own orientation of the contact, which takes the strain. The learned potential PET-MAD chose each cell's endings and arrangement. Our DFT code then relaxed all but the semiconductor's middle in r²SCAN (PAW, 480 eV). A barrier joins r²SCAN's Fermi level to the bulk's HSE06 band edges through the electrostatic potential in that middle, with spin–orbit coupling in the valence edge. It is the named face's, and the interface energy is the mean of that face's and the opposite one's. The interface energy is against the bulk semiconductor and the strained contact, whose strain energy is the learned potential's, at the chemical potentials given, which are in the middle of any range that is left free, and against the pure element for any added atoms. That with no reservoir has each cell at the potentials that favour it least, of those that the two crystals allow. A relaxation has settled once its forces are under 0.12 eV/Å and the next step promises under 0.03 eV, or once they are under 0.35 eV/Å and two steps have gained under 0.03 eV.", "check_against_measurements": {"summary": "This method failed its comparison with measurements on such contacts. Against 8 published barriers of cleanly laid or reacted contacts on bare 6H-SiC, it was 0.39 eV off (root mean square), and 0.18 eV too high on average. Seven more, on oxygen-covered 3C-SiC, were 0.71 eV too low. Over all 15, the difference between two contacts was 0.51 eV off, which is worse than the 0.41 eV of predicting none, and had the right sign in only 12 of 23 pairs that differ by 0.2 eV or more. Most compounds, and interface energies, are unchecked. The calculated gaps are 0.11 to 0.14 eV under the measured ones in Hara's thesis (Kyoto University). So these values are this method's, and aren't known to be a real contact's.", "properties": {}}, "notes": ["with one cell, the barrier is that of the arrangement found, and another search could give a different one", "on this polar face the barrier is rough, as the potential's slope in the semiconductor's middle is followed in a straight line to the face", "every interface is clean and at 0 K; the search lets the outer 3 to 4 Å of each crystal mix, which for a reactive metal can take up most or all of the contact, as that may be only 11 Å thick", "the search is short and can miss the lowest arrangement, and the barriers have no image lowering or band bending", "the k-mesh is shifted to leave out the zone's centre, so states at a band's very edge aren't sampled; a negative barrier means that the Fermi level lies in the band, and its size is rough", "VASP supplied the band edges' small steps from the k-mesh to the true extrema, and the spin–orbit shift", "the search could add or remove outer atoms, so the element that meets the contact needn't be the one that usually ends this face"], "electron_barrier_eV": 0.8, "hole_barrier_eV": 2.11, "hse06_band_gap_eV": 2.91, "interface_energy_J_per_m2": 1.37, "interface_energy_with_no_reservoir_J_per_m2": 1.53, "values_are": "means over the cells", "cells_without_a_result": 0, "barrier_standard_error_eV": 0.27, "barrier_standard_error_is": "from the 0.27 eV by which such a contact's cells usually scatter", "chemical_potentials_against_the_elements_eV": {"Si": -0.36, "C": -0.36, "Sc": -0.66, "Sn": -1.1}, "cells": [{"contact_face": "(0001)", "contact_strains_percent": [-3.4, -3.4], "area_angstrom2": 57.4, "formula": "C63Sc30Si63Sn19", "electron_barrier_eV": 0.8, "hole_barrier_eV": 2.11, "interface_energy_J_per_m2": 1.37, "rough_electron_barrier_at_the_opposite_face_eV": 0.98, "k_mesh": [4, 4, 1], "largest_force_eV_per_angstrom": 0.115, "relaxation_settled": true, "thickest_mixed_layer_angstrom": 0.0, "contact_atoms": 49, "contact_atoms_over_3.6_angstrom_from_the_semiconductors": 35, "structure_from_the_learned_potential": {"lattice_angstrom": [[6.153, 5.329, 0.0], [-7.692, 2.664, 0.0], [1.545, -0.882, 42.093]], "species": ["Sn", "Sn", "Sn", "Sc", "Sc", "Sc", "Sc", "Sc", "Sn", "Sn", "Sn", "Sc", "Sc", "Sc", "Si", "Si", "Si", "Si", "Si", "Si", "Si", "C", "C", "C", "C", "C", "C", "C", "Si", "Si", "Si", "Si", "Si", "Si", "Si", "C", "C", "C", "C", "C", "C", "C", "Si", "Si", "Si", "Si", "Si", "Si", "Si", "C", "C", "C", "C", "C", "C", "C", "Si", "Si", "Si", "Si", "Si", "Si", "Si", "C", "C", "C", "C", "C", "C", "C", "Si", "Si", "Si", "Si", "Si", "Si", "Si", "C", "C", "C", "C", "C", "C", "C", "Si", "Si", "Si", "Si", "Si", "Si", "Si", "C", "C", "C", "C", "C", "C", "C", "Si", "Si", "Si", "Si", "Si", "Si", "Si", "C", "C", "C", "C", "C", "C", "C", "Si", "Si", "Si", "Si", "Si", "Si", "Si", "C", "C", "C", "C", "C", "C", "C", "Si", "Si", "Si", "Si", "Si", "Si", "Si", "C", "C", "C", "C", "C", "C", "C", "Sc", "Sc", "Sc", "Sc", "Sc", "Sn", "Sn", "Sn", "Sn", "Sc", "Sc", "Sc", "Sn", "Sn", "Sc", "Sc", "Sn", "Sc", "Sc", "Sn", "Sn", "Sn", "Sc", "Sc", "Sc", "Sc", "Sc", "Sc", "Sn", "Sn", "Sc", "Sc", "Sn", "Sc", "Sc"], "cartesian_positions_angstrom": [[3.065, 6.054, -15.828], [-2.442, 4.955, -15.83], [0.898, 2.283, -15.828], [-4.723, 3.027, -15.813], [-1.814, 7.709, -15.814], [0.367, 5.223, -15.812], [3.073, 3.537, -14.309], [-1.546, 2.655, -14.176], [0.644, 3.874, -12.814], [4.57, 5.48, -12.818], [-3.691, 3.937, -12.805], [-6.485, 3.624, -12.736], [1.762, 6.449, -12.732], [-1.449, 5.889, -12.734], [-0.002, 7.107, -10.509], [-0.031, 1.805, -10.375], [-1.545, 4.403, -10.372], [-3.039, 1.794, -10.373], [1.502, 4.416, -10.361], [4.612, 4.485, -10.361], [-4.577, 4.426, -10.358], [1.542, 6.223, -9.846], [-6.158, 3.556, -9.843], [-1.536, 6.216, -9.841], [3.077, 3.555, -9.805], [-1.536, 0.908, -9.694], [-0.016, 3.549, -9.69], [-3.064, 3.545, -9.689], [1.54, 6.224, -7.899], [-6.159, 3.554, -7.897], [-1.535, 6.215, -7.897], [3.077, 3.554, -7.877], [-1.539, 0.896, -7.828], [-0.005, 3.55, -7.826], [-3.07, 3.551, -7.825], [-1.531, 7.988, -7.267], [-4.625, 2.663, -7.267], [0.003, 5.34, -7.267], [3.065, 5.328, -7.26], [1.547, 2.658, -7.258], [-3.073, 5.341, -7.258], [-1.538, 2.665, -7.211], [-4.62, 2.663, -5.354], [-3.073, 5.336, -5.35], [-1.537, 2.665, -5.328], [0.002, 5.336, -5.355], [0.006, -0.003, -5.354], [1.544, 2.66, -5.35], [3.072, 5.329, -5.351], [-6.153, 3.551, -4.724], [3.077, 3.553, -4.726], [-3.081, 3.556, -4.725], [-1.536, 6.218, -4.724], [-1.537, 0.882, -4.725], [0.006, 3.557, -4.725], [1.538, 6.218, -4.724], [-6.153, 3.553, -2.831], [3.077, 3.553, -2.831], [-3.077, 3.553, -2.831], [-1.538, 6.217, -2.831], [-1.538, 0.888, -2.831], [0.0, 3.553, -2.831], [1.538, 6.217, -2.831], [0.0, 1.776, -2.204], [1.538, 4.441, -2.204], [-4.615, 4.441, -2.204], [4.615, 4.441, -2.204], [-3.077, 1.776, -2.204], [-1.538, 4.441, -2.204], [0.0, 7.105, -2.204], [0.0, 1.776, -0.317], [1.538, 4.441, -0.317], [-4.615, 4.441, -0.317], [4.615, 4.441, -0.317], [-3.077, 1.776, -0.317], [-1.538, 4.441, -0.317], [0.0, 7.105, -0.317], [-4.615, 2.664, 0.307], [-3.077, 5.329, 0.307], [-1.538, 2.664, 0.307], [0.0, 5.329, 0.307], [0.0, 0.0, 0.307], [1.538, 2.664, 0.307], [3.077, 5.329, 0.307], [-4.615, 2.664, 2.2], [-3.077, 5.329, 2.2], [-1.538, 2.664, 2.2], [0.0, 5.329, 2.2], [0.0, 0.0, 2.2], [1.538, 2.664, 2.2], [3.077, 5.329, 2.2], [0.0, 1.776, 2.831], [1.538, 4.441, 2.831], [-4.615, 4.441, 2.831], [4.615, 4.441, 2.831], [-3.077, 1.776, 2.831], [-1.538, 4.441, 2.831], [0.0, 7.105, 2.831], [-0.0, 1.774, 4.72], [1.537, 4.443, 4.716], [-4.618, 4.44, 4.716], [4.617, 4.441, 4.716], [-3.08, 1.771, 4.716], [-1.538, 4.435, 4.716], [0.004, 7.102, 4.716], [-6.153, 3.546, 5.351], [3.075, 3.557, 5.341], [-3.082, 3.545, 5.341], [-1.532, 6.213, 5.341], [-1.542, 0.888, 5.351], [0.003, 3.553, 5.351], [1.538, 6.215, 5.362], [3.069, 3.561, 7.216], [-1.526, 6.214, 7.216], [-3.083, 3.537, 7.216], [-6.157, 3.536, 7.234], [0.012, 3.552, 7.234], [-1.548, 0.894, 7.234], [1.538, 6.214, 7.252], [-3.078, 5.325, 7.791], [1.553, 2.645, 7.844], [-1.533, 2.682, 7.844], [6.132, 5.32, 7.844], [3.071, 5.332, 7.891], [0.007, 5.327, 7.891], [-4.618, 2.653, 7.891], [-3.076, 5.326, 9.624], [-1.521, 2.746, 9.734], [1.605, 2.605, 9.734], [6.072, 5.297, 9.734], [-4.654, 2.692, 9.803], [-0.005, 5.277, 9.803], [3.124, 5.345, 9.804], [-6.237, 3.482, 10.413], [0.102, 3.51, 10.413], [-1.553, 0.993, 10.414], [-3.083, 3.6, 10.414], [3.125, 3.531, 10.415], [-1.577, 6.183, 10.416], [1.54, 6.214, 10.553], [0.003, 1.773, 11.906], [-3.099, 2.006, 12.094], [-0.183, 6.966, 12.094], [1.751, 4.347, 12.096], [-3.076, 5.33, 12.127], [-0.734, 4.288, 13.765], [4.347, 5.212, 13.768], [-5.146, 3.819, 13.767], [1.542, 6.218, 14.58], [0.002, 1.778, 15.182], [-3.072, 5.325, 15.265], [3.361, 5.582, 16.966], [-1.538, 7.29, 16.938], [-2.144, 3.016, 16.948], [0.081, 4.958, 16.972], [-4.974, 2.784, 16.967], [2.148, 3.015, 16.948], [-3.073, 5.329, 18.467], [0.001, 1.77, 18.458], [4.604, 5.155, 20.033], [-5.227, 4.07, 20.029], [-0.909, 4.092, 20.031], [1.902, 4.333, 20.061], [-0.271, 6.844, 20.062], [-3.16, 2.144, 20.06], [0.003, 1.774, 21.589], [-3.076, 5.324, 21.59], [3.343, 5.59, 23.144], [-1.528, 7.278, 23.148], [-2.158, 3.009, 23.151], [0.099, 4.965, 23.152], [-4.975, 2.757, 23.15], [2.152, 3.024, 23.153], [-3.074, 5.325, 24.697], [-0.001, 1.769, 24.713]]}, "structure_relaxed_in_r2scan": {"lattice_angstrom": [[6.153, 5.329, 0.0], [-7.692, 2.664, 0.0], [1.55, -0.87, 42.127]], "species": ["Sn", "Sn", "Sn", "Sc", "Sc", "Sc", "Sc", "Sc", "Sn", "Sn", "Sn", "Sc", "Sc", "Sc", "Si", "Si", "Si", "Si", "Si", "Si", "Si", "C", "C", "C", "C", "C", "C", "C", "Si", "Si", "Si", "Si", "Si", "Si", "Si", "C", "C", "C", "C", "C", "C", "C", "Si", "Si", "Si", "Si", "Si", "Si", "Si", "C", "C", "C", "C", "C", "C", "C", "Si", "Si", "Si", "Si", "Si", "Si", "Si", "C", "C", "C", "C", "C", "C", "C", "Si", "Si", "Si", "Si", "Si", "Si", "Si", "C", "C", "C", "C", "C", "C", "C", "Si", "Si", "Si", "Si", "Si", "Si", "Si", "C", "C", "C", "C", "C", "C", "C", "Si", "Si", "Si", "Si", "Si", "Si", "Si", "C", "C", "C", "C", "C", "C", "C", "Si", "Si", "Si", "Si", "Si", "Si", "Si", "C", "C", "C", "C", "C", "C", "C", "Si", "Si", "Si", "Si", "Si", "Si", "Si", "C", "C", "C", "C", "C", "C", "C", "Sc", "Sc", "Sc", "Sc", "Sc", "Sn", "Sn", "Sn", "Sn", "Sc", "Sc", "Sc", "Sn", "Sn", "Sc", "Sc", "Sn", "Sc", "Sc", "Sn", "Sn", "Sn", "Sc", "Sc", "Sc", "Sc", "Sc", "Sc", "Sn", "Sn", "Sc", "Sc", "Sn", "Sc", "Sc"], "cartesian_positions_angstrom": [[3.063, 6.044, -15.871], [-2.439, 4.942, -15.881], [0.895, 2.265, -15.861], [-4.721, 3.02, -15.786], [-1.825, 7.699, -15.796], [0.365, 5.197, -15.792], [3.075, 3.532, -14.34], [-1.555, 2.644, -14.174], [0.672, 3.884, -12.854], [4.574, 5.428, -12.85], [-3.724, 3.951, -12.845], [-6.499, 3.649, -12.745], [1.799, 6.443, -12.727], [-1.456, 5.844, -12.798], [-0.007, 7.105, -10.483], [-0.027, 1.801, -10.402], [-1.542, 4.423, -10.404], [-3.046, 1.799, -10.397], [1.496, 4.418, -10.36], [4.618, 4.494, -10.358], [-4.573, 4.42, -10.358], [1.537, 6.216, -9.81], [-6.149, 3.557, -9.806], [-1.543, 6.228, -9.791], [3.078, 3.557, -9.805], [-1.536, 0.915, -9.704], [-0.021, 3.55, -9.706], [-3.058, 3.547, -9.703], [1.539, 6.222, -7.89], [-6.156, 3.554, -7.889], [-1.536, 6.219, -7.882], [3.078, 3.555, -7.88], [-1.538, 0.904, -7.842], [-0.01, 3.551, -7.844], [-3.066, 3.55, -7.842], [-1.534, 7.995, -7.251], [-4.619, 2.664, -7.254], [0.002, 5.337, -7.252], [3.071, 5.33, -7.254], [1.543, 2.663, -7.253], [-3.075, 5.338, -7.25], [-1.538, 2.668, -7.208], [-4.619, 2.664, -5.353], [-3.076, 5.335, -5.352], [-1.538, 2.666, -5.333], [0.001, 5.334, -5.352], [0.003, 0.0, -5.352], [1.542, 2.663, -5.354], [3.072, 5.328, -5.354], [-6.154, 3.553, -4.72], [3.076, 3.554, -4.721], [-3.08, 3.556, -4.719], [-1.538, 6.219, -4.72], [-1.539, 0.885, -4.719], [0.004, 3.556, -4.719], [1.538, 6.219, -4.72], [-6.153, 3.553, -2.831], [3.077, 3.553, -2.831], [-3.077, 3.553, -2.831], [-1.538, 6.217, -2.831], [-1.538, 0.888, -2.831], [0.0, 3.553, -2.831], [1.538, 6.217, -2.831], [0.0, 1.776, -2.204], [1.538, 4.441, -2.204], [-4.615, 4.441, -2.204], [4.615, 4.441, -2.204], [-3.077, 1.776, -2.204], [-1.538, 4.441, -2.204], [0.0, 7.105, -2.204], [0.0, 1.776, -0.317], [1.538, 4.441, -0.317], [-4.615, 4.441, -0.317], [4.615, 4.441, -0.317], [-3.077, 1.776, -0.317], [-1.538, 4.441, -0.317], [0.0, 7.105, -0.317], [-4.615, 2.664, 0.307], [-3.077, 5.329, 0.307], [-1.538, 2.664, 0.307], [0.0, 5.329, 0.307], [0.0, 0.0, 0.307], [1.538, 2.664, 0.307], [3.077, 5.329, 0.307], [-4.615, 2.664, 2.2], [-3.077, 5.329, 2.2], [-1.538, 2.664, 2.2], [0.0, 5.329, 2.2], [0.0, 0.0, 2.2], [1.538, 2.664, 2.2], [3.077, 5.329, 2.2], [0.0, 1.776, 2.831], [1.538, 4.441, 2.831], [-4.615, 4.441, 2.831], [4.615, 4.441, 2.831], [-3.077, 1.776, 2.831], [-1.538, 4.441, 2.831], [0.0, 7.105, 2.831], [0.0, 1.777, 4.719], [1.538, 4.446, 4.715], [-4.618, 4.442, 4.716], [4.617, 4.443, 4.715], [-3.08, 1.774, 4.715], [-1.538, 4.438, 4.715], [0.004, 7.103, 4.714], [-6.153, 3.547, 5.346], [3.076, 3.56, 5.339], [-3.082, 3.548, 5.34], [-1.532, 6.215, 5.34], [-1.543, 0.89, 5.346], [0.004, 3.556, 5.346], [1.538, 6.217, 5.358], [3.072, 3.562, 7.22], [-1.528, 6.216, 7.22], [-3.082, 3.544, 7.22], [-6.156, 3.54, 7.233], [0.013, 3.556, 7.233], [-1.548, 0.897, 7.233], [1.539, 6.218, 7.252], [-3.076, 5.329, 7.802], [1.553, 2.648, 7.837], [-1.531, 2.685, 7.837], [6.132, 5.325, 7.838], [3.071, 5.336, 7.888], [0.009, 5.331, 7.887], [-4.618, 2.656, 7.887], [-3.075, 5.33, 9.647], [-1.526, 2.736, 9.726], [1.597, 2.621, 9.727], [6.088, 5.304, 9.728], [-4.645, 2.694, 9.8], [-0.009, 5.286, 9.8], [3.12, 5.339, 9.802], [-6.23, 3.494, 10.396], [0.092, 3.514, 10.394], [-1.547, 0.988, 10.398], [-3.079, 3.593, 10.407], [3.114, 3.537, 10.402], [-1.572, 6.194, 10.406], [1.54, 6.216, 10.549], [0.012, 1.784, 11.892], [-3.097, 1.991, 12.095], [-0.182, 6.96, 12.096], [1.737, 4.359, 12.117], [-3.102, 5.322, 12.165], [-0.768, 4.28, 13.765], [4.371, 5.195, 13.766], [-5.148, 3.832, 13.769], [1.544, 6.201, 14.6], [0.007, 1.78, 15.207], [-3.082, 5.314, 15.316], [3.375, 5.569, 17.018], [-1.523, 7.282, 16.96], [-2.156, 2.999, 16.981], [0.07, 4.934, 17.022], [-4.983, 2.799, 17.019], [2.142, 3.018, 16.986], [-3.072, 5.331, 18.491], [-0.002, 1.763, 18.483], [4.604, 5.15, 20.055], [-5.227, 4.066, 20.042], [-0.911, 4.087, 20.044], [1.901, 4.328, 20.087], [-0.264, 6.842, 20.085], [-3.17, 2.136, 20.081], [-0.002, 1.774, 21.61], [-3.07, 5.317, 21.608], [3.345, 5.581, 23.182], [-1.521, 7.271, 23.168], [-2.161, 3.003, 23.178], [0.102, 4.957, 23.184], [-4.973, 2.759, 23.176], [2.155, 3.027, 23.169], [-3.075, 5.325, 24.722], [0.008, 1.766, 24.731]]}}], "notes_on_the_results": {"notes": ["the search could add or remove atoms at the chemical potentials given, as if from a reservoir, and the interface energy includes what that gained; had the two crystals been their only source, with pure elements left over, the same cells would give 1.53 J/m², or less if those elements reacted in turn"]}, "run_times": ["structure search with the learned potential PET-MAD (175 atoms): 670 s on 16 vCPUs (AMD EPYC).", "r²SCAN relaxation in our DFT code (175 atoms): 177 s on 16 vCPUs (AMD EPYC).", "r²SCAN single point in our DFT code (175 atoms): 1,553 s on 16 vCPUs (Intel Xeon)."]}